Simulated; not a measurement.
{"material": "YC₂ on InGaP₂(001)", "family": "metallic compounds on III–V and II–VI semiconductors", "design": {"semiconductor": "InGaP2", "face": "(001)", "contact": "YC2"}, "name": "YC₂ on InGaP₂(001)", "semiconductor": "InGaP2", "semiconductor_face": "(001)", "contact": "YC2", "contact_structure": "relaxed from COD 1532420", "contact_space_group": "I4/mmm", "spin": "none, so any magnetic order is left out", "terminating_element": null, "segregated_element": null, "method": "Periodic cells of alternating semiconductor and contact, each with two interfaces and its own orientation of the contact, which takes the strain. The learned potential PET-MAD chose each cell's endings and arrangement. Our DFT code then relaxed all but the semiconductor's middle in r²SCAN (PAW, 480 eV). A barrier joins r²SCAN's Fermi level to the bulk's HSE06 band edges through the electrostatic potential in that middle, with spin–orbit coupling in the valence edge. It and the interface energy are means of the cell's two interfaces. The interface energy is against the bulk semiconductor and the strained contact, whose strain energy is the learned potential's, at the chemical potentials given, which are in the middle of any range that is left free, and against the pure element for any added atoms. That with no reservoir has each cell at the potentials that favour it least, of those that the two crystals allow with the difference between the two mixed elements held as given. A relaxation has settled once its forces are under 0.12 eV/Å and the next step promises under 0.03 eV, or once they are under 0.35 eV/Å and two steps have gained under 0.03 eV.", "check_against_measurements": {"summary": "This method failed its comparison with measurements on such contacts. Against 47 published barriers of cleanly laid contacts on III–V crystals, nearly all pure metals and two on an antimony-covered face, it was 0.30 eV off (root mean square), and 0.19 eV too low on average. The difference between two contacts on one crystal was 0.22 eV off, which is worse than the 0.17 eV of predicting none, though the difference between two semiconductors under one metal did beat that. These compounds, the ordered alloys and interface energies are unchecked. So these values are this method's, and aren't known to be a real contact's.", "properties": {}}, "notes": ["every interface is clean and at 0 K; the search lets the outer 3 to 4 Å of each crystal mix, which for a reactive metal can take up most or all of the contact, as that may be only 11 Å thick", "the search is short and can miss the lowest arrangement, and the barriers have no image lowering or band bending", "the k-mesh is shifted to leave out the zone's centre, so states at a band's very edge aren't sampled; a negative barrier means that the Fermi level lies in the band, and its size is rough", "VASP supplied the band edges' small steps from the k-mesh to the true extrema, and the spin–orbit shift", "the two mixed elements' chemical potentials differ as the energies of formation of InP and GaP do, or as nearly as the contact allows", "InGaP₂ is an ordered crystal, which stands for the alloy with equal parts"], "caution": "Some of these results are doubtful; see the notes after them.", "electron_barrier_eV": 0.92, "hole_barrier_eV": 0.81, "hse06_band_gap_eV": 1.73, "interface_energy_J_per_m2": -0.17, "interface_energy_with_no_reservoir_J_per_m2": 0.51, "values_are": "means over the cells", "cells_without_a_result": 0, "barrier_standard_error_eV": 0.14, "barrier_standard_error_is": "from the 0.14 eV by which such a contact's cells usually scatter", "chemical_potentials_against_the_elements_eV": {"In": -0.35, "Ga": -0.64, "P": -0.35, "Y": -0.67, "C": -0.34}, "cells": [{"contact_face": "(001)", "contact_strains_percent": [-2.6, -2.6], "area_angstrom2": 64.1, "formula": "C38Ga16In16P36Y25", "electron_barrier_eV": 0.92, "hole_barrier_eV": 0.81, "interface_energy_J_per_m2": -0.17, "rough_electron_barriers_at_the_semiconductors_upper_and_lower_faces_from_the_field_in_its_middle_eV": [0.83, 1.01], "k_mesh": [4, 4, 1], "largest_force_eV_per_angstrom": 0.102, "relaxation_settled": true, "thickest_mixed_layer_angstrom": 0.5, "contact_atoms": 63, "contact_atoms_over_3.6_angstrom_from_the_semiconductors": 40, "structure_from_the_learned_potential": {"lattice_angstrom": [[8.004, 0.0, 0.0], [0.0, 8.004, 0.0], [1.787, -1.34, 38.066]], "species": ["Y", "Y", "Y", "Y", "Y", "C", "C", "C", "C", "C", "C", "P", "C", "Y", "Y", "Y", "Y", "Y", "C", "P", "P", "P", "In", "In", "In", "In", "P", "P", "P", "P", "Ga", "Ga", "Ga", "Ga", "P", "P", "P", "P", "In", "In", "In", "In", "P", "P", "P", "P", "Ga", "Ga", "Ga", "Ga", "P", "P", "P", "P", "In", "In", "In", "In", "P", "P", "P", "P", "Ga", "Ga", "Ga", "Ga", "P", "P", "P", "P", "In", "In", "In", "In", "P", "P", "P", "P", "Ga", "Ga", "Ga", "Ga", "P", "P", "P", "C", "P", "Y", "Y", "Y", "C", "Y", "Y", "C", "C", "C", "C", "C", "C", "C", "C", "Y", "Y", "Y", "Y", "Y", "C", "C", "C", "C", "C", "C", "C", "C", "C", "C", "Y", "Y", "Y", "Y", "Y", "C", "C", "C", "C", "C", "C", "C", "C", "C", "C"], "cartesian_positions_angstrom": [[2.655, 0.501, -16.027], [5.903, 2.107, -15.918], [4.275, 5.299, -15.954], [1.12, 3.698, -15.595], [7.451, 6.914, -15.633], [1.86, 6.161, -15.288], [6.708, 4.445, -15.189], [5.018, 7.811, -15.195], [3.523, 2.8, -15.181], [0.29, 1.322, -15.169], [7.441, 6.958, -13.221], [4.287, 5.367, -13.114], [1.181, 3.686, -13.086], [1.734, 6.098, -12.964], [6.778, 4.457, -12.785], [0.18, 1.366, -12.781], [3.537, 2.875, -12.79], [5.181, 7.865, -12.774], [5.915, 2.156, -12.508], [2.642, 0.327, -11.589], [7.453, 6.958, -11.442], [1.21, 3.876, -11.29], [6.016, 2.498, -10.228], [1.904, 6.125, -9.827], [6.034, 5.433, -9.778], [2.015, 1.96, -9.69], [7.877, 1.961, -8.39], [4.14, 2.07, -8.387], [3.998, 6.037, -8.368], [7.973, 5.988, -8.206], [-0.049, 0.015, -6.998], [0.027, 3.944, -7.006], [4.024, 8.051, -7.067], [4.009, 4.029, -7.026], [5.974, 0.003, -5.697], [6.014, 4.001, -5.714], [2.004, 8.02, -5.744], [2.024, 3.985, -5.71], [6.003, 6.003, -4.164], [6.003, 2.001, -4.164], [2.001, 6.003, -4.164], [2.001, 2.001, -4.164], [8.004, 6.003, -2.616], [0.0, 2.001, -2.616], [4.002, 6.003, -2.616], [4.002, 2.001, -2.616], [0.0, 0.0, -1.308], [0.0, 4.002, -1.308], [4.002, 8.004, -1.308], [4.002, 4.002, -1.308], [6.003, 0.0, 0.0], [6.003, 4.002, 0.0], [2.001, 8.004, 0.0], [2.001, 4.002, 0.0], [6.003, 6.003, 1.549], [6.003, 2.001, 1.549], [2.001, 6.003, 1.549], [2.001, 2.001, 1.549], [8.004, 6.003, 3.098], [0.0, 2.001, 3.098], [4.002, 6.003, 3.098], [4.002, 2.001, 3.098], [0.0, 0.0, 4.406], [0.0, 4.002, 4.406], [4.002, 8.004, 4.406], [4.002, 4.002, 4.406], [6.006, -0.01, 5.706], [6.006, 3.998, 5.751], [2.001, 7.997, 5.722], [1.998, 4.001, 5.683], [1.885, 5.971, 7.25], [2.101, 2.028, 7.238], [6.157, 1.966, 7.282], [5.85, 6.026, 7.292], [4.12, 1.704, 8.767], [7.876, 6.293, 8.803], [3.839, 5.777, 8.866], [0.161, 2.209, 8.876], [4.093, 3.656, 10.059], [7.943, 4.319, 10.067], [0.683, 0.23, 10.157], [3.367, 7.787, 10.125], [6.072, 3.771, 11.455], [2.67, 2.433, 11.68], [1.382, 5.481, 11.68], [7.782, 0.625, 11.995], [4.515, 7.182, 12.189], [6.942, 6.22, 12.98], [5.244, 1.641, 13.029], [2.074, 7.943, 13.057], [7.692, 0.726, 13.281], [3.68, 4.708, 13.092], [0.452, 3.164, 13.151], [6.073, 3.969, 13.28], [2.867, 2.379, 13.434], [1.285, 5.49, 13.449], [6.82, 6.377, 15.354], [2.104, 7.947, 15.425], [5.29, 1.514, 15.395], [3.704, 4.814, 15.421], [0.448, 3.123, 15.479], [1.261, 5.552, 15.876], [2.886, 2.362, 15.891], [6.068, 3.96, 15.796], [7.681, 0.743, 15.988], [4.466, 7.166, 16.143], [3.657, 4.756, 16.703], [0.48, 3.157, 16.761], [5.276, 1.562, 16.684], [2.067, 7.967, 16.715], [6.874, 6.363, 16.645], [4.473, 7.165, 18.445], [1.266, 5.565, 18.504], [6.075, 3.961, 18.338], [2.873, 2.36, 18.544], [7.673, 0.756, 18.455], [5.27, 1.544, 19.126], [2.078, 7.956, 19.152], [6.857, 6.373, 19.099], [3.68, 4.776, 19.096], [0.465, 3.155, 19.163], [4.47, 7.167, 19.746], [1.259, 5.564, 19.793], [6.08, 3.958, 19.629], [2.863, 2.357, 19.834], [7.674, 0.76, 19.752], [5.283, 1.56, 21.593], [2.062, 7.966, 21.602], [6.853, 6.364, 21.584], [3.664, 4.752, 21.494], [0.467, 3.169, 21.597]]}, "structure_relaxed_in_r2scan": {"lattice_angstrom": [[8.004, 0.0, 0.0], [0.0, 8.004, 0.0], [1.802, -1.336, 38.077]], "species": ["Y", "Y", "Y", "Y", "Y", "C", "C", "C", "C", "C", "C", "P", "C", "Y", "Y", "Y", "Y", "Y", "C", "P", "P", "P", "In", "In", "In", "In", "P", "P", "P", "P", "Ga", "Ga", "Ga", "Ga", "P", "P", "P", "P", "In", "In", "In", "In", "P", "P", "P", "P", "Ga", "Ga", "Ga", "Ga", "P", "P", "P", "P", "In", "In", "In", "In", "P", "P", "P", "P", "Ga", "Ga", "Ga", "Ga", "P", "P", "P", "P", "In", "In", "In", "In", "P", "P", "P", "P", "Ga", "Ga", "Ga", "Ga", "P", "P", "P", "C", "P", "Y", "Y", "Y", "C", "Y", "Y", "C", "C", "C", "C", "C", "C", "C", "C", "Y", "Y", "Y", "Y", "Y", "C", "C", "C", "C", "C", "C", "C", "C", "C", "C", "Y", "Y", "Y", "Y", "Y", "C", "C", "C", "C", "C", "C", "C", "C", "C", "C"], "cartesian_positions_angstrom": [[2.645, 0.519, -16.081], [5.899, 2.082, -15.951], [4.258, 5.281, -15.949], [1.124, 3.68, -15.602], [7.433, 6.927, -15.63], [1.843, 6.155, -15.312], [6.7, 4.424, -15.191], [5.022, 7.795, -15.193], [3.518, 2.809, -15.187], [0.274, 1.304, -15.182], [7.422, 6.921, -13.26], [4.278, 5.355, -13.005], [1.179, 3.692, -13.122], [1.742, 6.108, -12.979], [6.775, 4.441, -12.774], [0.196, 1.357, -12.809], [3.538, 2.847, -12.807], [5.149, 7.865, -12.78], [5.929, 2.133, -12.464], [2.621, 0.3, -11.511], [7.434, 6.972, -11.49], [1.212, 3.878, -11.331], [5.991, 2.496, -10.222], [1.954, 6.138, -9.843], [6.03, 5.401, -9.797], [2.007, 1.96, -9.68], [7.862, 1.965, -8.394], [4.141, 2.074, -8.387], [4.023, 6.032, -8.364], [7.99, 5.992, -8.239], [-0.044, 0.008, -7.009], [0.032, 3.958, -7.015], [4.029, 8.051, -7.07], [4.016, 4.032, -7.025], [5.98, 0.003, -5.697], [6.02, 4.006, -5.709], [2.007, 8.023, -5.744], [2.025, 3.988, -5.708], [6.003, 6.003, -4.164], [6.003, 2.001, -4.164], [2.001, 6.003, -4.164], [2.001, 2.001, -4.164], [8.004, 6.003, -2.616], [0.0, 2.001, -2.616], [4.002, 6.003, -2.616], [4.002, 2.001, -2.616], [0.0, 0.0, -1.308], [0.0, 4.002, -1.308], [4.002, 8.004, -1.308], [4.002, 4.002, -1.308], [6.003, 0.0, 0.0], [6.003, 4.002, 0.0], [2.001, 8.004, 0.0], [2.001, 4.002, 0.0], [6.003, 6.003, 1.549], [6.003, 2.001, 1.549], [2.001, 6.003, 1.549], [2.001, 2.001, 1.549], [8.004, 6.003, 3.098], [0.0, 2.001, 3.098], [4.002, 6.003, 3.098], [4.002, 2.001, 3.098], [0.0, 0.0, 4.406], [0.0, 4.002, 4.406], [4.002, 8.004, 4.406], [4.002, 4.002, 4.406], [6.005, -0.003, 5.712], [6.007, 4.001, 5.753], [1.998, 8.004, 5.725], [1.995, 4.005, 5.678], [1.879, 5.972, 7.243], [2.092, 2.038, 7.237], [6.138, 1.971, 7.292], [5.873, 6.029, 7.296], [4.096, 1.755, 8.78], [7.894, 6.27, 8.825], [3.843, 5.788, 8.833], [0.151, 2.198, 8.871], [4.074, 3.717, 10.085], [7.956, 4.287, 10.093], [0.704, 0.214, 10.153], [3.355, 7.8, 10.086], [6.071, 3.752, 11.475], [2.693, 2.403, 11.712], [1.355, 5.532, 11.705], [7.841, 0.605, 12.001], [4.51, 7.185, 12.11], [6.922, 6.238, 13.029], [5.262, 1.625, 13.067], [2.085, 7.935, 13.093], [7.693, 0.715, 13.276], [3.675, 4.707, 13.08], [0.464, 3.168, 13.149], [6.063, 3.98, 13.278], [2.868, 2.374, 13.477], [1.288, 5.497, 13.479], [6.816, 6.372, 15.376], [2.097, 7.951, 15.449], [5.301, 1.528, 15.414], [3.695, 4.81, 15.413], [0.451, 3.114, 15.48], [1.244, 5.562, 15.899], [2.91, 2.359, 15.913], [6.062, 3.959, 15.83], [7.658, 0.726, 15.99], [4.475, 7.161, 16.128], [3.631, 4.755, 16.697], [0.503, 3.148, 16.762], [5.276, 1.566, 16.715], [2.063, 7.966, 16.739], [6.88, 6.346, 16.678], [4.458, 7.16, 18.418], [1.28, 5.557, 18.51], [6.077, 3.958, 18.366], [2.869, 2.358, 18.553], [7.687, 0.753, 18.438], [5.276, 1.538, 19.151], [2.084, 7.956, 19.171], [6.846, 6.39, 19.116], [3.706, 4.766, 19.093], [0.446, 3.154, 19.165], [4.463, 7.156, 19.723], [1.264, 5.557, 19.797], [6.078, 3.962, 19.666], [2.873, 2.372, 19.844], [7.68, 0.766, 19.74], [5.297, 1.556, 21.584], [2.062, 7.974, 21.589], [6.852, 6.348, 21.588], [3.656, 4.752, 21.48], [0.481, 3.174, 21.606]]}}], "notes_on_the_results": {"notes": ["in cell 1 the two interfaces together are rich in the semiconductor's anions, as the search could choose among a face's endings and add atoms; a real contact with fewer to draw on could have another barrier", "a negative interface energy may mean that the two crystals gain by reacting, or may come from where a free chemical potential was put in its range. The barrier is that of the arrangements found, and another search could give a different one", "the search could add or remove atoms at the chemical potentials given, as if from a reservoir, and the interface energy includes what that gained; had the two crystals been their only source, with pure elements left over or the alloy's proportions shifted, the same cells would give 0.51 J/m², or less if those elements reacted in turn", "along (001) this ordered alloy is a stack of pure planes, and the search tried only three of each face's four endings, so which parent compound's layer meets the contact, and a surplus of up to a plane, may come from that limit or from only a slight preference"]}, "run_times": ["structure search with the learned potential PET-MAD (131 atoms): 642 s on 16 vCPUs (AMD EPYC).", "r²SCAN relaxation in our DFT code (131 atoms): 111 s on 16 vCPUs (Intel Xeon).", "r²SCAN single point in our DFT code (131 atoms): 588 s on 16 vCPUs (Intel Xeon)."]}